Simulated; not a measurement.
{"series": "SiH4* + Cl* → SiH3* + HCl*, on the clean faces of conductors", "what_changes": "the face", "about": "These values are gathered from the members' own records, and the series may have further members that aren't given here. A pair of members is compared in the methods that have both. The methods disagree on it if two put it in opposite orders, each by more than any stated margin, and it's otherwise too close to tell if one is within that margin. Signs are counted likewise. A percentage is null where the mean size is within the margin. Agreement between methods doesn't show that they're right.", "quantities": [{"quantity": "the reaction's energy, in eV", "methods_and_checks": ["Plane-wave PAW DFT. rev-vdW-DF2 made the structures and vibrations, from starts that learned potentials proposed, and r²SCAN+rVV10, optB88-vdW and RPBE are single points on those structures. optB88-vdW is close kin to rev-vdW-DF2, so their agreement shows little, and RPBE has no dispersion, so it binds large fragments too weakly. A star marks what is adsorbed. Each fragment is alone in its cell on a clean face, where a film that grows is crowded and rough. Energies are electronic, with no zero-point energy unless they say so. Against 9 binding energies of H, O and small molecules on Ru, Rh and Ir, derived from measurements, the mean absolute error was 0.33 eV (29% of the mean size) in rev-vdW-DF2, 0.49 (43%) in r²SCAN+rVV10, 0.33 (29%) in optB88-vdW and 0.29 (25%) in RPBE. In rev-vdW-DF2, all of them were too strong. RPBE's error is mostly that of NH₃ and two alkanes, which it binds too weakly or not at all. In rev-vdW-DF2, 7 differences between them of over 0.2 eV (0.61 on average) were 25% off, and 100% had the right sign. So rev-vdW-DF2 missed our pass mark (0.2 eV and 25%, with differences under 50% off and 85% right in sign). Trends between faces are barely tested. No measured case had a halogen, a precursor or a large ligand, or was on Mo or a compound."], "members": [{"member": "C49-TiSi₂(021)", "note": "SiH4* is taken as it lands from the gas, with no full bond from its Si to the slab. A form with one may be much lower, and may be the one in which it lands on another face.", "rev-vdW-DF2": 0.51, "r²SCAN+rVV10": 0.52, "optB88-vdW": 0.55, "RPBE": 0.27}, {"member": "C54-TiSi₂(111)", "note": "SiH4* is taken as it lands from the gas, with no full bond from its Si to the slab. A form with one may be much lower, and may be the one in which it lands on another face. SiH4* has a pose 0.14 eV lower in rev-vdW-DF2 that counts as broken, though its Si–H distance is only 1.97 Å, so its energy depends on where a bond is taken to end.", "rev-vdW-DF2": 0.59, "r²SCAN+rVV10": 0.59, "optB88-vdW": 0.7, "RPBE": 0.62}, {"member": "CoSi(100)", "rev-vdW-DF2": 0.57, "r²SCAN+rVV10": 0.58, "optB88-vdW": 0.67, "RPBE": 0.63}, {"member": "CoSi₂(111)", "note": "SiH4* is taken as it lands from the gas, with no full bond from its Si to the slab. A form with one may be much lower, and may be the one in which it lands on another face. ", "rev-vdW-DF2": 0.05, "r²SCAN+rVV10": 0.07, "optB88-vdW": 0.16, "RPBE": -0.01}, {"member": "CsCl-type RuSi(110)", "rev-vdW-DF2": 0.74, "r²SCAN+rVV10": 0.8, "optB88-vdW": 0.69, "RPBE": 0.62}, {"member": "Cu(111)", "rev-vdW-DF2": 0.67, "r²SCAN+rVV10": 0.99, "optB88-vdW": 0.63, "RPBE": 0.28}, {"member": "IrSi(011)", "note": "SiH4* is taken as it lands from the gas, with no full bond from its Si to the slab. A form with one may be much lower, and may be the one in which it lands on another face.", "rev-vdW-DF2": -0.16, "r²SCAN+rVV10": -0.25, "optB88-vdW": 0.04, "RPBE": 0.04}, {"member": "MnP-type RhSi(011)", "rev-vdW-DF2": 0.3, "r²SCAN+rVV10": 0.33, "optB88-vdW": 0.4, "RPBE": 0.38}, {"member": "Mo(110)", "rev-vdW-DF2": 2.12, "r²SCAN+rVV10": 2.29, "optB88-vdW": 2.1, "RPBE": 1.91}, {"member": "Mo₃Si(110)", "rev-vdW-DF2": 1.0, "r²SCAN+rVV10": 0.96, "optB88-vdW": 1.08, "RPBE": 0.95}, {"member": "Mo₅Si₃(110)", "rev-vdW-DF2": 1.19, "r²SCAN+rVV10": 1.32, "optB88-vdW": 1.15, "RPBE": 0.88}, {"member": "NbSi₂(10-12)", "rev-vdW-DF2": 1.16, "r²SCAN+rVV10": 1.25, "optB88-vdW": 1.04, "RPBE": 0.85}, {"member": "NiSi(010)", "rev-vdW-DF2": 1.03, "r²SCAN+rVV10": 1.17, "optB88-vdW": 1.02, "RPBE": 0.93}, {"member": "NiSi(111)", "note": "SiH4* is taken as it lands from the gas, with no full bond from its Si to the slab. A form with one may be much lower, and may be the one in which it lands on another face.", "rev-vdW-DF2": 0.68, "r²SCAN+rVV10": 0.73, "optB88-vdW": 0.73, "RPBE": 0.62}, {"member": "NiSi₂(111)", "note": "SiH4* is taken as it lands from the gas, with no full bond from its Si to the slab. A form with one may be much lower, and may be the one in which it lands on another face.", "rev-vdW-DF2": 0.66, "r²SCAN+rVV10": 0.66, "optB88-vdW": 0.73, "RPBE": 0.64}, {"member": "PtSi(011)", "note": "SiH4* is taken as it lands from the gas, with no full bond from its Si to the slab. A form with one may be much lower, and may be the one in which it lands on another face.", "rev-vdW-DF2": 0.62, "r²SCAN+rVV10": 0.66, "optB88-vdW": 0.67, "RPBE": 0.62}, {"member": "TaSi₂(10-12)", "rev-vdW-DF2": 1.03, "r²SCAN+rVV10": 1.15, "optB88-vdW": 0.91, "RPBE": 0.74}, {"member": "TiSi(210)", "rev-vdW-DF2": 1.17, "r²SCAN+rVV10": 1.17, "optB88-vdW": 1.27, "RPBE": 1.15}, {"member": "Ti₅Si₃(0001)", "note": "SiH4* has no spin in r²SCAN+rVV10, which would make the slab a stronger magnet. Its energy includes rev-vdW-DF2's change with spin less the clean slab's, of -0.02 eV. SiH4* had the program's warning on its electronic state: unconfirmed state. Cl* has no spin in r²SCAN+rVV10, which would make the slab a stronger magnet. Its energy includes rev-vdW-DF2's change with spin less the clean slab's, of -0.03 eV. Cl* had the program's warning on its electronic state: unconfirmed state. HCl* has no spin in r²SCAN+rVV10, which would make the slab a stronger magnet. Its energy includes rev-vdW-DF2's change with spin less the clean slab's, of -0.01 eV. HCl* had the program's warning on its electronic state: unconfirmed state. SiH3* has no spin in r²SCAN+rVV10, which would make the slab a stronger magnet. Its energy includes rev-vdW-DF2's change with spin less the clean slab's, of -0.02 eV. SiH3* had the program's warning on its electronic state: unconfirmed state.", "rev-vdW-DF2": 2.65, "r²SCAN+rVV10": 2.8, "optB88-vdW": 2.63, "RPBE": 2.34}, {"member": "W(110)", "rev-vdW-DF2": 2.01, "r²SCAN+rVV10": 2.23, "optB88-vdW": 1.97, "RPBE": 1.82}, {"member": "ZrSi₂(021)", "note": "SiH4* is taken as it lands from the gas, with no full bond from its Si to the slab. A form with one may be much lower, and may be the one in which it lands on another face.", "rev-vdW-DF2": 0.65, "r²SCAN+rVV10": 0.65, "optB88-vdW": 0.72, "RPBE": 0.62}, {"member": "hexagonal MoSi₂(10-11)", "note": "SiH4* is taken as it lands from the gas, with no full bond from its Si to the slab. A form with one may be much lower, and may be the one in which it lands on another face.", "rev-vdW-DF2": 0.51, "r²SCAN+rVV10": 0.5, "optB88-vdW": 0.66, "RPBE": 0.47}, {"member": "tetragonal MoSi₂(110)", "rev-vdW-DF2": 1.2, "r²SCAN+rVV10": 1.29, "optB88-vdW": 1.21, "RPBE": 1.12}, {"member": "tetragonal MoSi₂(112)", "note": "SiH4* is taken as it lands from the gas, with no full bond from its Si to the slab. A form with one may be much lower, and may be the one in which it lands on another face.", "rev-vdW-DF2": 0.67, "r²SCAN+rVV10": 0.69, "optB88-vdW": 0.73, "RPBE": 0.65}, {"member": "tetragonal WSi₂(112)", "note": "SiH4* is taken as it lands from the gas, with no full bond from its Si to the slab. A form with one may be much lower, and may be the one in which it lands on another face.", "rev-vdW-DF2": 0.68, "r²SCAN+rVV10": 0.7, "optB88-vdW": 0.73, "RPBE": 0.65}, {"member": "δ-Ni₂Si(100)", "rev-vdW-DF2": 0.63, "r²SCAN+rVV10": 0.63, "optB88-vdW": 0.73, "RPBE": 0.56}]}, {"quantity": "the barrier, as the rise from the reactants to the highest of them, the top and the products, in eV"}]}